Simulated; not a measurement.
{"formula": "Y10Ge3As3", "space_group": "P-62m", "property": "optical response and colour of a metal", "method": {"name": "r²SCAN", "program": "dft", "known_error": "In our tests on 21 metals, its reflectance near 633 nm missed the measured one by 4 percentage points in the median, but by 19 to 28 in copper, TiN and AuAl₂, and in an earlier test by 38 in VN."}, "notes": ["The spectrum is that of independent particles, without local fields or spin–orbit coupling. The free electrons' damping isn't calculated, but taken as 0.1 eV. The transitions between bands are smeared by 0.1 eV, and their lifetimes, which would smooth peaks and dips, are left out.", "A reflectance is a flat surface's at normal incidence, and the colour is that of its mirror reflection in daylight. They and ε are means over polarisations. The film is free-standing and has that mean ε, and the sunlight is AM1.5G. The sphere is far smaller than the wavelength, and a value for a range is a mean over photon energy. The dip is the lowest clear local minimum from 390 to 750 nm, and its place is only rough.", "The lowest plasmon is taken as the first energy at which ε₁ rises through zero with an ε₂ under 2, or under 5 if that zero is sharp. The strongest peak of energy loss can lie far higher. Over 8 eV ε₁ often grazes zero, so the plasmon can be many eV wide, and another zero could have counted. Its energy hasn't been tested against measurement."], "values": {"unscreened_plasma_energy_of_free_electrons_eV": 2.06, "least_unscreened_plasma_energy_over_polarisations_eV": 1.94, "polarisation_of_plasmon_and_onset": "along c", "lowest_plasmon_eV": 15.06, "interband_onset_eV": null, "reflectance_percent": {"450 nm": 41, "550 nm": 42, "633 nm": 45, "650 nm": 46}, "permittivity_at_633_nm": {"ε1": 5.1, "ε2": 16}, "dip_in_reflectance": {"wavelength_nm": 500, "reflectance_percent": 38}, "interband_ε2": {"0.5 eV": 39, "0.75 eV": 24, "1 eV": 16, "1.25 eV": 11, "1.5 eV": 12, "2 eV": 15, "3 eV": 13, "5 eV": 11}, "colour_CIELAB": {"L*": 71, "a*": 3, "b*": 2, "C*": 4}, "sunlight_absorbed_by_an_opaque_piece_percent": 55, "daylight_through_a_10_nm_film_percent": 33, "width_of_hyperbolic_range_eV": 0.0, "absorption_of_a_small_sphere_in_water_um2_per_um3": {"400 to 700 nm": 15, "700 to 1350 nm": 6.4}, "mean_interband_ε2_from_800_to_2500_nm": 18}, "structure": {"cell": {"a": 8.493, "c": 6.296}, "sites": [["Y", "3f", 0.2459, 0, 0], ["Y", "3g", 0.7535, 0, 0.5], ["Y", "4h", "1/3", "2/3", 0.2506], ["Ge", "3f", 0.6101, 0, 0], ["As", "3g", 0.3874, 0, 0.5]], "relaxed_in": "r²SCAN", "starting_structure": "a guess, made by putting other elements into a structure that a learned potential had relaxed, and scaling its cell"}, "ground_state": {"method": "r²SCAN", "program": "dft", "energy_above_hull_meV_per_atom": 49, "magnetic_order": "none"}, "notes_on_the_results": {"notes": ["The free electrons' plasma energy is 2.06 eV (1.9 across c and 2.3 along c). The plasmon is given for light polarised along c, where the crystal conducts best. That polarisation's ε₁ first rises through zero at 0.67 eV, but with an ε₂ of 12 that is too damped to count as a plasmon. The lowest zero that is sharp, or has little loss, is the plasmon at 15.06 eV.", "Up to 8 eV, the mean ε₂ of the transitions between bands has local peaks of 17 at 1.8 eV and 11 at 5.1 eV. For light polarised along c, the ε₂ of the transitions between bands is already over 1 at 0.3 eV, the lowest energy that is looked at, so no onset is given. A clear window, in which it stays under 1 just above the plasmon, is looked for only where the plasmon lies under 5 eV.", "At 633 nm, depending on the polarisation, it reflects 42% across c and 50% along c, a contrast of 8 points.", "Between 0.5 and 5 eV, a small sphere of it in water absorbs with its most prominent peak at 1.25 eV, where its cross-section for each volume is 7.3 μm² per μm³ and ε is 2.3 + 13i for the polarisation that absorbs most. By 5 eV that cross-section has risen further, to 41. The sphere's plasmon needs ε₁ near −3.5 and a small ε₂.", "From 3.24 eV to 4.49 eV, ε₁ is negative for one polarisation and positive for another, and that is the widest of several such stretches. But to count as hyperbolic it has to be larger in size than ε₂ in both, and no such range is 0.05 eV wide. Within that stretch it comes nearest at 4.03 eV, where ε is 2.3 + 8.1i across c and −2.1 + 7.2i along c."]}, "run_times": {"this_property": ["r²SCAN single point with independent-particle optics (16 atoms, 175 k-points, 259 bands, k·p interpolation between the k-points): 4.3 min on 4 vCPUs (Intel Xeon)."]}}